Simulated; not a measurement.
{"formula": "Sr3Ag4Zn2", "space_group": "C2/m", "property": "electric field gradients and quadrupole couplings", "method": {"name": "r²SCAN", "program": "dft", "known_error": "In our tests on 74 crystals, 83 quadrupole couplings of various elements lay typically 10% from the measured ones, and within 25% four times in five, though small ones can be far off."}, "notes": ["The gradients are for atoms at rest. Vzz is the tensor's principal value of largest size. A coupling is the size of eQVzz/h, for the isotope's tabulated quadrupole moment Q (Stone, IAEA, INDC(NDS)-0833, 2021). A site's number counts its element's sites in the structure's order."], "caution": "Some of these results are doubtful; see the notes after them.", "structure": {"cell": {"a": 11.677, "b": 4.634, "c": 9.076, "beta": 106.01}, "sites": [["Sr", "2a", 0, 0, 0], ["Sr", "4i", 0.3361, 0, 0.3305], ["Ag", "4i", 0.0624, 0, 0.3876], ["Ag", "4i", 0.2823, 0, 0.9371], ["Zn", "4i", 0.3863, 0, 0.7161]], "relaxed_in": "r²SCAN", "starting_structure": "a calculated one from the Alexandria database"}, "values": {"sites": {"Sr1": {"Vzz_1e21_V_per_m2": -2.05, "asymmetry": 0.04, "isotope": "87Sr", "quadrupole_coupling_size_MHz": 15.1, "highest_NQR_line_MHz": 2.52}, "Sr2": {"Vzz_1e21_V_per_m2": -1.85, "asymmetry": 0.05, "isotope": "87Sr", "quadrupole_coupling_size_MHz": 13.7, "highest_NQR_line_MHz": 2.28}, "Ag1": {"Vzz_1e21_V_per_m2": 7.98, "asymmetry": 0.17}, "Ag2": {"Vzz_1e21_V_per_m2": 8.35, "asymmetry": 0.28}, "Zn": {"Vzz_1e21_V_per_m2": 6.22, "asymmetry": 0.01, "Vzz_axis": "at 89° to its shortest bond (to Ag)", "isotope": "67Zn", "quadrupole_coupling_size_MHz": 18.4, "highest_NQR_line_MHz": 5.51}}}, "ground_state": {"method": "r²SCAN", "program": "dft", "energy_above_hull_meV_per_atom": 11, "magnetic_order": "none"}, "notes_on_the_results": {"notes": ["At Sr1, Sr2, Ag1 and Ag2, a coarser mesh of k-points may change the gradient by up to a quarter, or by 0.04 × 10²¹ V/m² where it is small.", "The remaining notes are on the crystal's structure and ground state.", "The crystal's relaxation moved far from the starting structure."]}, "run_times": {"this_property": ["r²SCAN single point with electric field gradients, 2 runs (9 atoms): 27 s (810 k-points) and 39 s (1,728 k-points) on 16 vCPUs (AMD EPYC)."]}}